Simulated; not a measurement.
{"formula": "Na5SrTaP4", "space_group": "Cc", "property": "electric field gradients and quadrupole couplings", "method": {"name": "r²SCAN", "program": "dft", "known_error": "In our tests on 74 crystals, 83 quadrupole couplings of various elements lay typically 10% from the measured ones, and within 25% four times in five, though small ones can be far off."}, "notes": ["The gradients are for atoms at rest. Vzz is the tensor's principal value of largest size. A coupling is the size of eQVzz/h, for the isotope's tabulated quadrupole moment Q (Stone, IAEA, INDC(NDS)-0833, 2021). A site's number counts its element's sites in the structure's order.", "Spin–orbit coupling is left out, which can move the gradients at and beside Ta. In our tests it moved some heavy elements' by next to nothing, and Bi's in Bi₂Se₃ by over half.", "The remaining notes are on the crystal's structure and ground state.", "The gap in r²SCAN is typically 20 to 30% too narrow, by our tests."], "caution": "Some of these results are doubtful; see the notes after them.", "values": {"sites": {"Na1": {"Vzz_1e21_V_per_m2": -0.63, "asymmetry": 0.16, "Vzz_axis": "at 44° to its shortest bond (to P)", "isotope": "23Na", "quadrupole_coupling_size_MHz": 1.59, "highest_NQR_line_MHz": 0.801}, "Na2": {"Vzz_1e21_V_per_m2": 0.84, "asymmetry": 0.6, "Vzz_axis": "at 86° to its shortest bond (to P)", "isotope": "23Na", "quadrupole_coupling_size_MHz": 2.11, "highest_NQR_line_MHz": 1.12}, "Na3": {"Vzz_1e21_V_per_m2": 0.66, "asymmetry": 0.98, "isotope": "23Na", "quadrupole_coupling_size_MHz": 1.66, "highest_NQR_line_MHz": 0.952}, "Na4": {"Vzz_1e21_V_per_m2": 0.83, "asymmetry": 0.31, "Vzz_axis": "at 76° to its shortest bond (to P)", "isotope": "23Na", "quadrupole_coupling_size_MHz": 2.08, "highest_NQR_line_MHz": 1.06}, "Na5": {"Vzz_1e21_V_per_m2": -0.54, "asymmetry": 0.08, "Vzz_axis": "at 79° to its shortest bond (to P)", "isotope": "23Na", "quadrupole_coupling_size_MHz": 1.37, "highest_NQR_line_MHz": 0.684}, "Sr": {"Vzz_1e21_V_per_m2": -5.17, "asymmetry": 0.02, "isotope": "87Sr", "quadrupole_coupling_size_MHz": 38.1, "highest_NQR_line_MHz": 6.35}, "Ta": {"Vzz_1e21_V_per_m2": -4.95, "asymmetry": 0.36, "isotope": "181Ta", "quadrupole_coupling_size_MHz": 379, "highest_NQR_line_MHz": 80.2}, "P1": {"Vzz_1e21_V_per_m2": -3.74, "asymmetry": 0.38}, "P2": {"Vzz_1e21_V_per_m2": -1.99, "asymmetry": 0.8}, "P3": {"Vzz_1e21_V_per_m2": -3.02, "asymmetry": 0.34}, "P4": {"Vzz_1e21_V_per_m2": -2.81, "asymmetry": 0.46}}}, "structure": {"cell": {"a": 9.302, "b": 16.073, "c": 7.355, "beta": 90.25}, "sites": [["Na", "4a", 0, 0.0329, 0], ["Na", "4a", 0.0118, 0.3608, 0.3367], ["Na", "4a", 0.2286, 0.4312, 0.8167], ["Na", "4a", 0.2874, 0.0708, 0.3452], ["Na", "4a", 0.3035, 0.2682, 0.5015], ["Sr", "4a", 0.2082, 0.2351, 0.0067], ["Ta", "4a", 0.009, 0.1647, 0.6126], ["P", "4a", 0.0038, 0.1685, 0.2885], ["P", "4a", 0.0042, 0.3068, 0.7177], ["P", "4a", 0.2182, 0.0962, 0.723], ["P", "4a", 0.2939, 0.4028, 0.2091]], "relaxed_in": "r²SCAN", "starting_structure": "a calculated one from the Materials Project"}, "ground_state": {"method": "r²SCAN", "program": "dft", "energy_above_hull_meV_per_atom": 0, "magnetic_order": "none"}, "notes_on_the_results": {"notes": ["Where the asymmetry is near 1, Vzz's sign and axis say little."]}, "run_times": {"this_property": ["r²SCAN single point with electric field gradients (22 atoms, 80 k-points): 20 s on 16 vCPUs (Intel Xeon)."]}}